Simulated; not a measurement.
{"formula": "Ir3Si5", "space_group": "P2_1/c", "property": "spin–orbit splittings at the band edges", "method": {"name": "r²SCAN with spin–orbit coupling", "program": "dft", "known_error": "In our tests on 11 semiconductors with no atom heavier than tellurium, r²SCAN's split-off energies were typically 5% under the measured ones (in Carrier and Wei, arXiv:cond-mat/0403409), while its gaps are usually too narrow, and its spin splittings have had only one test against measurement (Sakano et al., arXiv:1205.3005)."}, "notes": ["The bands, and so the gap, were made self-consistent with spin–orbit coupling, with no atom moved.", "The crystal has an inversion, which with time reversal keeps every level twofold, so no band's spins are split.", "Coordinates of k are in the reciprocal axes of the conventional cell.", "The remaining notes are on the crystal's structure and ground state.", "In an intermetallic compound, boride, carbide or silicide of a transition metal, the gap in r²SCAN can be too wide as well as too narrow."], "values": {"r²SCAN_gap_without_the_coupling_eV": 1.09, "r²SCAN_gap_with_the_coupling_eV": 1.03, "valence_top_at": "near k = (0.35, 0.5, −0.77)", "conduction_bottom_at": "near k = (0.38, 0.08, 0.12)", "valence_spin_splitting_meV": 0, "valence_spin_splitting_coefficient_α_eV_Å": 0, "conduction_spin_splitting_meV": 0, "conduction_spin_splitting_coefficient_α_eV_Å": 0}, "measured": ["Measured: band gap 1.2 eV (direct, optical).", "Measured: band gap 1.2 eV (monoclinic, 300 K)."], "structure": {"cell": {"a": 6.427, "b": 14.223, "c": 11.563, "beta": 116.51}, "sites": [["Ir", "4e", 0.0491, 0.2475, 0.2557], ["Ir", "4e", 0.0801, 0.5432, 0.2725], ["Ir", "4e", 0.2332, 0.6642, 0.9941], ["Ir", "4e", 0.236, 0.6662, 0.6329], ["Ir", "4e", 0.4283, 0.0983, 0.1111], ["Ir", "4e", 0.4324, 0.0933, 0.6033], ["Si", "4e", 0.0482, 0.1495, 0.0912], ["Si", "4e", 0.0732, 0.1573, 0.4316], ["Si", "4e", 0.1339, 0.1094, 0.6716], ["Si", "4e", 0.1387, 0.1133, 0.8912], ["Si", "4e", 0.2569, 0.5105, 0.924], ["Si", "4e", 0.2587, 0.5123, 0.7052], ["Si", "4e", 0.328, 0.5566, 0.165], ["Si", "4e", 0.3507, 0.5627, 0.5086], ["Si", "4e", 0.3827, 0.7482, 0.8562], ["Si", "4e", 0.4473, 0.2197, 0.3066]], "relaxed_in": "r²SCAN", "starting_structure": "a calculated one from the Materials Project"}, "ground_state": {"method": "r²SCAN", "program": "dft", "energy_above_hull_meV_per_atom": 0, "magnetic_order": "none"}, "notes_on_the_results": {"notes": ["Without the coupling, neither edge is a threefold level that lies clear of the other bands, so no split-off energy is given."]}, "run_times": {"this_property": ["r²SCAN+SOC single point with band energies (64 atoms, 12 k-points, with a search for the band edges over many further k-points): 1.9 min on 16 vCPUs (AMD EPYC)."]}}